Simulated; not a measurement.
{"formula": "InAlN2", "space_group": "Pna2_1", "property": "effective masses", "method": {"name": "r²SCAN without spin–orbit coupling or phonons, as the bare bands' conductivity masses, averaged over each edge's carriers at 300 K", "program": "The DFT code and BoltzTraP2 26.3.1", "known_error": "In our tests against HSE06 with spin–orbit coupling, r²SCAN's mean masses were 8% off for the electrons of 12 semiconductors and 13% off for the holes of nine, which were mostly too light."}, "notes": ["A carrier's mass is the harmonic mean over directions.", "The distance to the next band is the least at one k-point, among the states within 0.1 eV of the edge.", "The remaining notes are on the crystal's structure and ground state.", "The gap in r²SCAN is typically 20 to 30% too narrow, by our tests."], "structure": {"cell": {"a": 5.715, "b": 6.646, "c": 5.359}, "sites": [["In", "4a", 0.0907, 0.1235, 0], ["Al", "4a", 0.0761, 0.6256, 0.0029], ["N", "4a", 0.0596, 0.6032, 0.3544], ["N", "4a", 0.1042, 0.147, 0.4061]], "relaxed_in": "r²SCAN", "starting_structure": "a calculated one from the Materials Project"}, "values": {"electron_mass_mₑ": 0.23, "electron_masses_by_direction_mₑ": {"along c": 0.21, "along b": 0.22, "along a": 0.24}, "electron_density_of_states_mass_mₑ": 0.22, "effective_density_of_conduction_states_at_300_K_per_cm3": 2.6e+18, "conduction_bottom_at": "Γ", "distance_to_the_next_conduction_band_eV": 2.51, "hole_mass_mₑ": 2.1, "hole_masses_by_direction_mₑ": {"along c": 1.6, "along a": 2.4, "along b": 2.6}, "hole_density_of_states_mass_mₑ": 3.0, "effective_density_of_valence_states_at_300_K_per_cm3": 1.3e+20, "valence_top_at": "Γ", "distance_to_the_next_valence_band_eV": 0.0}, "ground_state": {"method": "r²SCAN", "program": "dft", "energy_above_hull_meV_per_atom": 13, "magnetic_order": "none"}, "run_times": {"this_property": ["r²SCAN single point with band energies (16 atoms, 48 k-points, bands at 60 k-points): 27 s on 4 vCPUs (Intel Xeon).", "r²SCAN single point with band energies, 5 runs (16 atoms, 48 k-points): from 7 s (bands at 69 k-points) to 27 s (bands at 320 k-points) on 16 vCPUs, summing to 89 s.", "BoltzTraP2, band interpolation and Boltzmann transport (16 atoms, 6 bands, 545 irreducible k-points): 23 s on 4 vCPUs (Intel Xeon).", "Together these used 27 vCPU-minutes."]}}